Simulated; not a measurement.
{"formula": "TbTi2Ga4", "space_group": "I4/mmm", "property": "relaxed structure and formation energy", "method": {"name": "r²SCAN", "program": "our DFT code", "known_error": "On compounds of trivalent lanthanides with 4f in the core in our tests, it missed measured volumes by 1.5% and five formation enthalpies by 0.1 eV per atom on average. Its competing phases and elements may have used one too. Put on one zero, their energies agreed within 0.13 meV per atom in nine of ten, but about one magnetic run in fifty ended in another state."}, "notes": ["A learned potential took the relaxation's first steps, and DFT finished it. No distortion of lower symmetry was looked for, except any that an order of spins or orbitals brings, so the crystal may be unstable against one.", "The hull is built from a list of measured and predicted phases of these elements, in the same method. Most of those were relaxed by a learned potential and then loosely by DFT, which in a few left the potential's cell as it was.", "The states at the Fermi level are averaged over about 0.1 eV.", "Our list of phases has no other structure of this formula, so none was compared.", "Tb is calculated as trivalent, with its 4f electrons held in the core, so their moment and levels are left out. Its PAW file is pslibrary's, regenerated with an added f projector that was set by agreement with VASP.", "Holding 4f in the core leaves false steps in formation energy from one lanthanide to the next. The energy above the hull mostly cancels these steps. A frozen 4f shell overstates the lanthanides' contraction. In our r²SCAN tests against measured cells, insulators' volumes were typically 2% too large with Pr or Nd and 1 to 2% too small with Dy to Tm, against 0.5% too large with Y, La or Lu.", "r²SCAN can give a metal moments that are too large, or that the real one lacks, and can choose the wrong order."], "structure": {"cell": {"a": 6.684, "c": 5.547}, "sites": [["Tb", "2a", 0, 0, 0], ["Ti", "4d", 0, 0.5, 0.25], ["Ga", "8h", 0.3059, 0.3059, 0]], "relaxed_in": "r²SCAN", "before_relaxation": {"source": "a calculated one from the Materials Project", "space_group": "I4/mmm", "cell": {"a": 6.785, "c": 5.447}, "sites": [["Tb", "2a", 0, 0, 0], ["Ti", "4d", 0, 0.5, 0.25], ["Ga", "8h", 0.3027, 0.3027, 0]]}}, "values": {"formation_energy_eV_per_atom": -0.611, "energy_above_hull_meV_per_atom": 26, "band_gap_eV": 0.0, "states_at_fermi_level_per_eV_per_atom": 0.51, "unenhanced_sommerfeld_coefficient_mJ_per_K2_per_mol_of_atoms": 1.21, "density_g_per_cm3": 7.15, "volume_Å3_per_atom": 17.7, "magnetic_order_without_4f_moments": "antiferromagnetic", "kind_of_order_is_decided_in_this_method": true, "net_moment_without_4f_moments_μB_per_formula_unit": 0.0, "dimensions_of_bonding": 3, "is_polar": false, "nearest_neighbours_Å": {"Ga–Ga": 2.59, "Ti–Ti": 2.77, "Tb–Ga": 2.89}, "neighbours": {"Tb": "12 Ga (4 at 2.89 and 8 at 3.33 Å) and 8 Ti at 3.62 Å", "Ti": "2 Ti at 2.77 Å, 8 Ga at 2.79 Å and 4 Tb at 3.62 Å", "Ga": "4 Ga (2 at 2.59 and 2 at 2.97 Å), 4 Ti at 2.79 Å and 3 Tb (1 at 2.89 and 2 at 3.33 Å)"}, "lowest_mixture_of_other_formulas": [{"formula": "TiGa", "space_group": "P4/mmm", "share_of_atoms": 0.571, "formation_energy_eV_per_atom": -0.527, "structure_is_from": "the Materials Project"}, {"formula": "TbGa2", "space_group": "P6/mmm", "share_of_atoms": 0.429, "formation_energy_eV_per_atom": -0.785, "structure_is_from": "the Materials Project"}], "energy_above_that_mixture_meV_per_atom": 26}, "notes_on_the_results": {"notes": ["The formation energy is relative to hcp Tb (taken without spin, though weak 5d moments would lower it by about 20 meV per atom), ω-Ti (lower in r²SCAN than its usual form) and α-Ga.", "The relaxed crystal is itself among the listed phases, one from the Materials Project, and the Materials Project or the COD lists a sample in its space group."]}, "run_times": {"relaxation_and_ground_state": ["The learned potential PET-OMat, first guess at the structure, which DFT may not use (7 atoms): 8 s on 4 vCPUs (Intel Xeon).", "Our DFT code, r²SCAN single point, 10 runs: from 7 s (7 atoms, 7×7×7 k-mesh, light settings) to 29 s (14 atoms, 180 k-points, spin-polarised, light settings) on 4 vCPUs (AMD EPYC), summing to 3.0 min.", "Our DFT code, r²SCAN single point, 6 runs (spin-polarised): from 11 s (14 atoms, 180 k-points, light settings) to 26 s (28 atoms, 128 k-points, light settings) on 16 vCPUs (AMD EPYC), summing to 1.8 min.", "Our DFT code, r²SCAN relaxation, 3 runs (spin-polarised): from 13 s (7 atoms, 7×7×7 k-mesh, 6 steps) to 40 s (14 atoms, 360 k-points, 5 steps) on 16 vCPUs (AMD EPYC), summing to 67 s.", "Our DFT code, r²SCAN single point (7 atoms, 7×7×7 k-mesh, spin-polarised, light settings): 86 s on 4 vCPUs (AMD EPYC).", "Our DFT code, r²SCAN single point, 2 runs (spin-polarised, light settings): 26 s (14 atoms, 180 k-points) and 49 s (28 atoms, 108 k-points) on 16 vCPUs (AMD EPYC).", "Our DFT code, r²SCAN single point with band energies (14 atoms, 360 k-points, bands at 108 k-points, spin-polarised): 29 s on 16 vCPUs (AMD EPYC).", "Together these used 92 vCPU-minutes."]}}